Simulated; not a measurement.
{"formula": "La2AuSn8", "space_group": "P4/mmm", "property": "Bader charges", "method": {"name": "r²SCAN, with Bader's analysis of the density", "program": "our DFT code", "known_error": "In our tests on over 100 crystals, our DFT code's and VASP's mean charges of an element differed by 0.01 e in the median, and by about 0.3 e at most, in perchlorates, where our DFT code's match a calculation with all the electrons."}, "notes": ["Sites are numbered by element in the order of the structure's list, and are given only where an element's atoms differ by 0.05 e or more.", "A Bader charge is not an oxidation state: in a salt it's usually smaller, and in an alloy it also counts how the atoms share the space.", "Our own script averages the atoms' charges, and gives any maximum of the density on a bond between two like atoms of a non-metal or metalloid to those atoms.", "Electrons between the atoms, as in an electride, count as an atom's unless the density has a maximum there.", "The values leave out spin–orbit coupling.", "The remaining notes are on the crystal's structure and ground state.", "r²SCAN puts grey tin, the reference for Sn, about 0.1 eV per atom too far below white tin, the metal (against the real difference in Mehl et al., arXiv:2010.07168). So a metal's formation energy can be about 0.1 eV too high for each Sn atom, as our fit to measured intermetallics also finds, with a wide scatter. That changes its energy above the hull only where elemental Sn is a competing phase."], "structure": {"cell": {"a": 4.767, "c": 13.253}, "sites": [["La", "2g", 0, 0, 0.325], ["Au", "1a", 0, 0, 0], ["Sn", "2e", 0, 0.5, 0.5], ["Sn", "2h", 0.5, 0.5, 0.3096], ["Sn", "4i", 0, 0.5, 0.1284]], "relaxed_in": "r²SCAN", "starting_structure": "a calculated one from the Alexandria database"}, "values": {"mean_charges_e": {"La": 1.34, "Au": -0.84, "Sn": -0.23}, "charges_of_unlike_sites_e": {"Sn1": -0.51, "Sn2": -0.48, "Sn3": 0.03}, "mean_basin_volumes_Å3": {"La": 23.3, "Au": 25.0, "Sn": 28.7}}, "ground_state": {"method": "r²SCAN", "program": "our DFT code", "energy_above_hull_meV_per_atom": 122, "magnetic_order": "none"}, "run_times": {"this_property": ["Our DFT code, r²SCAN single point with Bader charges (11 atoms, 288 k-points): 47 s on 4 vCPUs (Intel Xeon)."]}}